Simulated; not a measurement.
{"formula": "ScCoPdSn", "space_group": "F-43m", "property": "Mössbauer parameters", "of": {"nucleus": "119Sn"}, "method": {"name": "r²SCAN", "program": "dft", "known_error": "In our tests its isomer shifts missed 27 measured ones by 0.12 mm/s on average, and its splittings were typically a quarter off, and too large for tin(II)."}, "notes": ["The parameters are for atoms at rest. Velocities are for the γ ray of 23.87 keV. The splitting has the sign of eQVzz, for the excited level's tabulated quadrupole moment Q of −132 mb (Stone, IAEA, INDC(NDS)-0833, 2021).", "The hyperfine field rests on the calculated magnetic order, leaves out its orbital and dipolar parts, and isn't given as a value. At Sb in Pd₂MnSb it was 15% too large (Phys. Rev. C 13, OSTI 7362589).", "The isomer shift is against CaSnO₃ or SnO₂, from the density at the nucleus by a straight line that is fitted to the measured shifts of 27 sites. How well it ranks similar crystals hasn't been tested.", "Spin–orbit coupling is left out, which can move the gradients at and beside Sn. In our tests it moved some heavy elements' by next to nothing, and Bi's in Bi₂Se₃ by over half.", "The gradients are those of the magnetic state, whose order, uneven filling of the orbitals or slight distortion can give a site a gradient or an asymmetry that the structure's symmetry forbids.", "The remaining notes are on the crystal's structure and ground state.", "r²SCAN puts the magnetic metals Cr, Fe and Co too low in energy beside many of their compounds, so one that has been made can seem unstable, most of all where that element is among its competing phases.", "r²SCAN can give a metal moments that are too large, or that the real one lacks, and can choose the wrong order."], "caution": "The crystal's structure or ground state is in some doubt; see the notes after the results.", "structure": {"cell": {"a": 6.424}, "sites": [["Sc", "4a", 0, 0, 0], ["Co", "4c", 0.25, 0.25, 0.25], ["Pd", "4d", 0.75, 0.75, 0.75], ["Sn", "4b", 0.5, 0.5, 0.5]], "relaxed_in": "r²SCAN", "starting_structure": "a calculated one from the Open Quantum Materials Database"}, "values": {"sites": {"Sn": {"isomer_shift_mm_per_s": 1.33, "quadrupole_splitting_mm_per_s": -0.03, "Vzz_1e21_V_per_m2": 0.3, "asymmetry": 0, "Vzz_axis": "along ⟨100⟩", "contact_hyperfine_field_T": null}}}, "ground_state": {"method": "r²SCAN", "program": "dft", "energy_above_hull_meV_per_atom": 53, "magnetic_order": "antiferromagnetic", "kind_of_order_is_decided_in_this_method": false}, "notes_on_the_results": {"notes": ["At Sn the calculation gives a contact hyperfine field of zero.", "By Löwdin's projections, Sn's valence shell holds 1.36 s and 3.34 p electrons, of which the p orbital along the axis of Vzz holds 1.11 electrons, and the two across it 1.11 each on average. These counts move charge from anions to cations, so they compare only between sites with like neighbours, and to about 0.03 electron. In our tests an imbalance of under 0.2 electron followed the gradient poorly. In a few test crystals an s electron was worth about +3.6 mm/s of shift, and a p electron −0.4.", "The structure's symmetry would allow no gradient at Sn, but the magnetic order, or a distortion too slight to be shown, breaks that symmetry.", "The remaining notes are on the crystal's structure and ground state.", "The magnetic order is undecided, since the lowest states are too close to rank with confidence.", "In its magnetic order, a distortion strains the crystal by up to 0.4%, which is averaged out in the structure that is given."]}, "run_times": {"this_property": ["r²SCAN single point with electric field gradients, 2 runs (8 atoms, spin-polarised): 30 s (1,372 k-points) and 63 s (2,916 k-points) on 16 vCPUs (AMD EPYC).", "r²SCAN single point (8 atoms, 1,728 k-points, spin-polarised): 49 s on 16 vCPUs (AMD EPYC).", "Together these used 38 vCPU-minutes."]}}